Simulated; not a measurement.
{"material": "HfOs on 6H-SiC(000-1)", "family": "contacts to silicon carbide", "design": {"semiconductor": "6H-SiC", "face": "(000-1)", "contact": "HfOs"}, "name": "HfOs on 6H-SiC(000-1)", "semiconductor": "6H-SiC", "semiconductor_face": "(000-1)", "contact": "HfOs", "contact_structure": "relaxed from COD 1523505", "contact_space_group": "Pm-3m", "spin": "none, so any magnetic order is left out", "terminating_element": null, "segregated_element": null, "method": "Periodic cells of alternating semiconductor and contact, each with two interfaces and its own orientation of the contact, which takes the strain. The learned potential PET-MAD chose each cell's endings and arrangement. Our DFT code then relaxed all but the semiconductor's middle in r²SCAN (PAW, 480 eV). A barrier joins r²SCAN's Fermi level to the bulk's HSE06 band edges through the electrostatic potential in that middle, with spin–orbit coupling in the valence edge. It is the named face's, and the interface energy is the mean of that face's and the opposite one's. The interface energy is against the bulk semiconductor and the strained contact, whose strain energy is the learned potential's, at the chemical potentials given, which are in the middle of any range that is left free, and against the pure element for any added atoms. That with no reservoir has each cell at the potentials that favour it least, of those that the two crystals allow. A relaxation has settled once its forces are under 0.12 eV/Å and the next step promises under 0.03 eV, or once they are under 0.35 eV/Å and two steps have gained under 0.03 eV.", "check_against_measurements": {"summary": "This method failed its comparison with measurements on such contacts. Against 8 published barriers of cleanly laid or reacted contacts on bare 6H-SiC, it was 0.39 eV off (root mean square), and 0.18 eV too high on average. Seven more, on oxygen-covered 3C-SiC, were 0.71 eV too low. Over all 15, the difference between two contacts was 0.51 eV off, which is worse than the 0.41 eV of predicting none, and had the right sign in only 12 of 23 pairs that differ by 0.2 eV or more. Most compounds, and interface energies, are unchecked. The calculated gaps are 0.11 to 0.14 eV under the measured ones in Hara's thesis (Kyoto University). So these values are this method's, and aren't known to be a real contact's.", "properties": {}}, "notes": ["on this polar face the barrier is rough, as the potential's slope in the semiconductor's middle is followed in a straight line to the face", "every interface is clean and at 0 K; the search lets the outer 3 to 4 Å of each crystal mix, which for a reactive metal can take up most or all of the contact, as that may be only 11 Å thick", "the search is short and can miss the lowest arrangement, and the barriers have no image lowering or band bending", "the k-mesh is shifted to leave out the zone's centre, so states at a band's very edge aren't sampled; a negative barrier means that the Fermi level lies in the band, and its size is rough", "VASP supplied the band edges' small steps from the k-mesh to the true extrema, and the spin–orbit shift", "the search could add or remove outer atoms, so the element that meets the contact needn't be the one that usually ends this face"], "electron_barrier_eV": 2.03, "hole_barrier_eV": 0.88, "hse06_band_gap_eV": 2.91, "interface_energy_J_per_m2": 2.63, "interface_energy_with_no_reservoir_J_per_m2": 3.0, "values_are": "means over the cells", "cells_without_a_result": 0, "barrier_standard_error_eV": 0.36, "barrier_standard_error_is": "from these cells' scatter", "chemical_potentials_against_the_elements_eV": {"Si": -0.36, "C": -0.36, "Hf": -0.77, "Os": -0.77}, "cells": [{"contact_face": "(111)", "contact_strains_percent": [2.4, 2.4], "area_angstrom2": 57.4, "formula": "C55Hf20Os19Si61", "electron_barrier_eV": 1.67, "hole_barrier_eV": 1.24, "interface_energy_J_per_m2": 2.4, "rough_electron_barrier_at_the_opposite_face_eV": 1.18, "k_mesh": [4, 4, 1], "largest_force_eV_per_angstrom": 0.106, "relaxation_settled": true, "thickest_mixed_layer_angstrom": 0.0, "contact_atoms": 39, "contact_atoms_over_3.6_angstrom_from_the_semiconductors": 23, "structure_from_the_learned_potential": {"lattice_angstrom": [[6.153, 5.329, 0.0], [-7.692, 2.664, 0.0], [-1.348, 2.988, 33.999]], "species": ["Hf", "Hf", "Hf", "Os", "Os", "Os", "Hf", "Hf", "Hf", "Os", "Os", "Si", "Si", "Si", "Si", "Si", "Si", "Si", "C", "C", "C", "C", "C", "C", "Si", "Si", "Si", "Si", "Si", "Si", "C", "C", "C", "C", "C", "C", "C", "Si", "Si", "Si", "Si", "Si", "Si", "Si", "Si", "C", "C", "C", "C", "C", "C", "C", "Si", "Si", "Si", "Si", "Si", "Si", "Si", "C", "C", "C", "C", "C", "C", "C", "Si", "Si", "Si", "Si", "Si", "Si", "Si", "C", "C", "C", "C", "C", "C", "C", "Si", "Si", "Si", "Si", "Si", "Si", "Si", "C", "C", "C", "C", "C", "C", "C", "Si", "Si", "Si", "Si", "Si", "Si", "Si", "C", "C", "C", "C", "C", "C", "C", "Si", "Si", "Si", "Si", "Si", "Si", "Si", "C", "C", "C", "C", "C", "C", "C", "Si", "Si", "Si", "Si", "Si", "Hf", "Hf", "Os", "Os", "Hf", "Hf", "Hf", "Os", "Os", "Os", "Hf", "Hf", "Hf", "Os", "Os", "Os", "Hf", "Hf", "Hf", "Os", "Os", "Os", "Hf", "Hf", "Hf", "Os", "Os", "Os"], "cartesian_positions_angstrom": [[3.178, 5.368, -14.684], [-6.083, 3.579, -14.668], [-1.462, 4.483, -14.53], [0.605, 6.308, -13.775], [-4.086, 5.353, -13.677], [-0.897, 1.764, -13.649], [1.078, 3.634, -12.847], [-3.517, 2.71, -12.831], [-1.917, 7.074, -12.743], [3.126, 5.383, -12.165], [-6.115, 3.61, -11.994], [-0.192, 1.893, -10.782], [-4.499, 4.65, -10.707], [0.019, 7.487, -10.112], [-1.514, 4.583, -10.463], [1.629, 4.63, -10.331], [4.514, 4.594, -10.287], [-3.089, 1.73, -10.306], [0.017, 3.642, -9.942], [-1.553, 6.354, -9.834], [-3.062, 3.631, -9.914], [-1.477, 1.015, -9.662], [3.07, 3.577, -9.68], [1.485, 6.349, -9.609], [0.005, 3.559, -7.962], [-3.081, 3.578, -7.928], [-1.552, 6.231, -7.889], [-1.51, 0.927, -7.818], [3.072, 3.535, -7.838], [1.546, 6.235, -7.785], [-1.534, 2.711, -7.277], [-3.071, 5.324, -7.265], [-0.013, 5.324, -7.269], [-1.548, 7.978, -7.21], [1.515, 2.625, -7.312], [-4.584, 2.686, -7.215], [3.092, 5.328, -7.23], [-6.155, 3.451, -7.918], [-4.606, 2.679, -5.335], [-3.072, 5.325, -5.356], [-1.536, 2.684, -5.362], [-0.007, 5.323, -5.358], [0.004, -0.004, -5.332], [1.527, 2.65, -5.378], [3.082, 5.33, -5.341], [-6.153, 3.553, -4.716], [3.072, 3.544, -4.736], [-3.069, 3.558, -4.714], [-1.54, 6.212, -4.718], [-1.536, 0.9, -4.722], [0.004, 3.551, -4.728], [1.535, 6.218, -4.726], [-6.153, 3.553, -2.831], [3.077, 3.553, -2.831], [-3.077, 3.553, -2.831], [-1.538, 6.217, -2.831], [-1.538, 0.888, -2.831], [0.0, 3.553, -2.831], [1.538, 6.217, -2.831], [0.0, 1.776, -2.204], [1.538, 4.441, -2.204], [-4.615, 4.441, -2.204], [4.615, 4.441, -2.204], [-3.077, 1.776, -2.204], [-1.538, 4.441, -2.204], [0.0, 7.105, -2.204], [0.0, 1.776, -0.317], [1.538, 4.441, -0.317], [-4.615, 4.441, -0.317], [4.615, 4.441, -0.317], [-3.077, 1.776, -0.317], [-1.538, 4.441, -0.317], [0.0, 7.105, -0.317], [-4.615, 2.664, 0.307], [-3.077, 5.329, 0.307], [-1.538, 2.664, 0.307], [0.0, 5.329, 0.307], [0.0, 0.0, 0.307], [1.538, 2.664, 0.307], [3.077, 5.329, 0.307], [-4.615, 2.664, 2.2], [-3.077, 5.329, 2.2], [-1.538, 2.664, 2.2], [0.0, 5.329, 2.2], [0.0, 0.0, 2.2], [1.538, 2.664, 2.2], [3.077, 5.329, 2.2], [0.0, 1.776, 2.831], [1.538, 4.441, 2.831], [-4.615, 4.441, 2.831], [4.615, 4.441, 2.831], [-3.077, 1.776, 2.831], [-1.538, 4.441, 2.831], [0.0, 7.105, 2.831], [0.004, 1.778, 4.729], [1.528, 4.444, 4.72], [-4.608, 4.429, 4.716], [4.617, 4.438, 4.714], [-3.075, 1.78, 4.73], [-1.543, 4.432, 4.73], [-0.002, 7.104, 4.717], [-6.145, 3.547, 5.337], [3.073, 3.548, 5.31], [-3.076, 3.55, 5.377], [-1.541, 6.211, 5.345], [-1.536, 0.88, 5.358], [-0.004, 3.555, 5.366], [1.536, 6.224, 5.349], [3.059, 3.534, 7.172], [-6.112, 3.535, 7.229], [-1.542, 6.211, 7.237], [1.53, 6.263, 7.245], [-1.526, 0.882, 7.255], [-0.021, 3.544, 7.281], [-3.075, 3.533, 7.31], [3.047, 5.298, 7.805], [1.527, 2.649, 7.808], [-7.655, 2.657, 7.835], [0.007, 5.34, 7.859], [-3.095, 5.353, 7.846], [-1.534, 2.638, 7.896], [-4.61, 2.677, 7.938], [2.883, 5.076, 9.658], [-1.111, 7.814, 9.681], [1.725, 2.557, 9.686], [0.128, 5.704, 9.73], [-3.473, 5.437, 9.717], [-1.516, 2.27, 10.121], [-4.56, 2.889, 10.306], [4.768, 4.782, 11.152], [0.386, 3.9, 11.201], [-2.208, 4.819, 12.006], [0.782, 1.239, 12.045], [2.303, 5.715, 12.119], [-1.765, 2.142, 12.916], [-0.248, 6.585, 12.946], [2.836, 3.013, 12.964], [4.892, 4.774, 13.883], [0.294, 3.908, 13.913], [-4.35, 3.06, 13.798], [-2.282, 4.786, 14.768], [0.778, 1.241, 14.775], [2.332, 5.706, 14.793], [-1.787, 2.139, 15.693], [-0.234, 6.59, 15.687], [2.849, 3.011, 15.682], [4.888, 4.797, 16.654], [0.278, 3.912, 16.619], [-4.344, 3.025, 16.58], [-2.289, 4.818, 17.551], [0.771, 1.242, 17.55], [2.339, 5.681, 17.556], [-1.794, 2.122, 18.477], [-0.251, 6.577, 18.466], [2.864, 3.038, 18.47]]}, "structure_relaxed_in_r2scan": {"lattice_angstrom": [[6.153, 5.329, 0.0], [-7.692, 2.664, 0.0], [-1.353, 2.904, 34.016]], "species": ["Hf", "Hf", "Hf", "Os", "Os", "Os", "Hf", "Hf", "Hf", "Os", "Os", "Si", "Si", "Si", "Si", "Si", "Si", "Si", "C", "C", "C", "C", "C", "C", "Si", "Si", "Si", "Si", "Si", "Si", "C", "C", "C", "C", "C", "C", "C", "Si", "Si", "Si", "Si", "Si", "Si", "Si", "Si", "C", "C", "C", "C", "C", "C", "C", "Si", "Si", "Si", "Si", "Si", "Si", "Si", "C", "C", "C", "C", "C", "C", "C", "Si", "Si", "Si", "Si", "Si", "Si", "Si", "C", "C", "C", "C", "C", "C", "C", "Si", "Si", "Si", "Si", "Si", "Si", "Si", "C", "C", "C", "C", "C", "C", "C", "Si", "Si", "Si", "Si", "Si", "Si", "Si", "C", "C", "C", "C", "C", "C", "C", "Si", "Si", "Si", "Si", "Si", "Si", "Si", "C", "C", "C", "C", "C", "C", "C", "Si", "Si", "Si", "Si", "Si", "Hf", "Hf", "Os", "Os", "Hf", "Hf", "Hf", "Os", "Os", "Os", "Hf", "Hf", "Hf", "Os", "Os", "Os", "Hf", "Hf", "Hf", "Os", "Os", "Os", "Hf", "Hf", "Hf", "Os", "Os", "Os"], "cartesian_positions_angstrom": [[3.173, 5.418, -14.701], [-6.083, 3.626, -14.669], [-1.468, 4.521, -14.53], [0.595, 6.343, -13.782], [-4.06, 5.392, -13.693], [-0.917, 1.834, -13.672], [1.071, 3.686, -12.841], [-3.494, 2.748, -12.807], [-1.926, 7.102, -12.721], [3.127, 5.425, -12.206], [-6.112, 3.663, -12.015], [-0.208, 1.908, -10.815], [-4.491, 4.674, -10.716], [0.027, 7.516, -10.131], [-1.505, 4.606, -10.442], [1.647, 4.65, -10.345], [4.49, 4.61, -10.303], [-3.088, 1.746, -10.301], [0.018, 3.657, -9.949], [-1.553, 6.385, -9.852], [-3.049, 3.658, -9.91], [-1.475, 1.028, -9.665], [3.064, 3.578, -9.667], [1.486, 6.37, -9.61], [0.007, 3.562, -7.96], [-3.078, 3.574, -7.916], [-1.559, 6.236, -7.892], [-1.51, 0.927, -7.822], [3.071, 3.53, -7.837], [1.545, 6.241, -7.789], [-1.532, 2.708, -7.268], [-3.07, 5.323, -7.256], [-0.014, 5.33, -7.27], [-1.553, 7.977, -7.206], [1.513, 2.62, -7.312], [-4.58, 2.684, -7.205], [3.089, 5.326, -7.229], [-6.153, 3.442, -7.91], [-4.603, 2.678, -5.334], [-3.073, 5.324, -5.353], [-1.536, 2.683, -5.359], [-0.009, 5.323, -5.36], [-0.001, -0.008, -5.333], [1.524, 2.647, -5.38], [3.08, 5.328, -5.343], [-6.155, 3.551, -4.717], [3.07, 3.544, -4.735], [-3.069, 3.558, -4.71], [-1.54, 6.211, -4.715], [-1.538, 0.898, -4.72], [0.004, 3.552, -4.728], [1.533, 6.218, -4.725], [-6.153, 3.553, -2.831], [3.077, 3.553, -2.831], [-3.077, 3.553, -2.831], [-1.538, 6.217, -2.831], [-1.538, 0.888, -2.831], [0.0, 3.553, -2.831], [1.538, 6.217, -2.831], [0.0, 1.776, -2.204], [1.538, 4.441, -2.204], [-4.615, 4.441, -2.204], [4.615, 4.441, -2.204], [-3.077, 1.776, -2.204], [-1.538, 4.441, -2.204], [0.0, 7.105, -2.204], [0.0, 1.776, -0.317], [1.538, 4.441, -0.317], [-4.615, 4.441, -0.317], [4.615, 4.441, -0.317], [-3.077, 1.776, -0.317], [-1.538, 4.441, -0.317], [0.0, 7.105, -0.317], [-4.615, 2.664, 0.307], [-3.077, 5.329, 0.307], [-1.538, 2.664, 0.307], [0.0, 5.329, 0.307], [0.0, 0.0, 0.307], [1.538, 2.664, 0.307], [3.077, 5.329, 0.307], [-4.615, 2.664, 2.2], [-3.077, 5.329, 2.2], [-1.538, 2.664, 2.2], [0.0, 5.329, 2.2], [0.0, 0.0, 2.2], [1.538, 2.664, 2.2], [3.077, 5.329, 2.2], [0.0, 1.776, 2.831], [1.538, 4.441, 2.831], [-4.615, 4.441, 2.831], [4.615, 4.441, 2.831], [-3.077, 1.776, 2.831], [-1.538, 4.441, 2.831], [0.0, 7.105, 2.831], [0.003, 1.778, 4.728], [1.528, 4.443, 4.721], [-4.608, 4.43, 4.716], [4.617, 4.442, 4.713], [-3.076, 1.783, 4.73], [-1.543, 4.434, 4.728], [0.001, 7.108, 4.717], [-6.146, 3.552, 5.341], [3.075, 3.549, 5.308], [-3.076, 3.554, 5.374], [-1.54, 6.216, 5.338], [-1.536, 0.883, 5.355], [-0.006, 3.553, 5.356], [1.536, 6.224, 5.347], [3.066, 3.534, 7.166], [-6.114, 3.543, 7.235], [-1.539, 6.217, 7.22], [1.526, 6.262, 7.242], [-1.522, 0.893, 7.254], [-0.023, 3.537, 7.267], [-3.072, 3.534, 7.306], [3.053, 5.304, 7.803], [1.531, 2.662, 7.822], [-7.655, 2.663, 7.847], [0.004, 5.331, 7.841], [-3.086, 5.353, 7.849], [-1.535, 2.641, 7.91], [-4.608, 2.675, 7.946], [2.966, 5.118, 9.637], [-1.123, 7.75, 9.688], [1.745, 2.654, 9.699], [0.022, 5.598, 9.699], [-3.462, 5.432, 9.708], [-1.53, 2.268, 10.133], [-4.58, 2.88, 10.268], [4.783, 4.77, 11.194], [0.331, 3.869, 11.214], [-2.244, 4.808, 12.03], [0.78, 1.217, 12.06], [2.284, 5.682, 12.109], [-1.783, 2.132, 12.929], [-0.255, 6.58, 12.962], [2.819, 2.986, 12.978], [4.878, 4.766, 13.915], [0.28, 3.897, 13.93], [-4.358, 3.039, 13.795], [-2.293, 4.77, 14.778], [0.759, 1.222, 14.784], [2.326, 5.687, 14.797], [-1.795, 2.118, 15.714], [-0.244, 6.568, 15.694], [2.836, 2.991, 15.697], [4.877, 4.77, 16.663], [0.267, 3.889, 16.622], [-4.351, 3.0, 16.568], [-2.3, 4.779, 17.57], [0.771, 1.206, 17.57], [2.324, 5.653, 17.579], [-1.796, 2.087, 18.479], [-0.262, 6.544, 18.456], [2.854, 3.0, 18.468]]}}, {"contact_face": "(111)", "contact_strains_percent": [0.6, 0.6], "area_angstrom2": 73.8, "formula": "C67Hf28Os24Si67", "electron_barrier_eV": 2.39, "hole_barrier_eV": 0.52, "interface_energy_J_per_m2": 2.86, "rough_electron_barrier_at_the_opposite_face_eV": 0.81, "depth_of_the_deepest_atom_whose_bonding_differs_from_the_bulks_angstrom": 5.1, "k_mesh": [4, 4, 1], "largest_force_eV_per_angstrom": 0.089, "relaxation_settled": true, "thickest_mixed_layer_angstrom": 0.2, "contact_atoms": 52, "contact_atoms_over_3.6_angstrom_from_the_semiconductors": 32, "structure_from_the_learned_potential": {"lattice_angstrom": [[9.23, 0.0, 0.0], [4.615, 7.993, 0.0], [-1.377, -1.777, 31.968]], "species": ["Os", "Os", "Os", "Os", "Hf", "Hf", "Hf", "Hf", "Os", "Os", "Os", "Os", "Hf", "Hf", "Hf", "Hf", "C", "C", "C", "C", "Si", "Si", "C", "Si", "Si", "Si", "C", "C", "Si", "C", "C", "C", "Si", "C", "Si", "C", "C", "Si", "Si", "Si", "Si", "Si", "Si", "Si", "Si", "Si", "Si", "C", "C", "C", "C", "C", "C", "C", "C", "C", "Si", "Si", "Si", "Si", "Si", "Si", "Si", "Si", "Si", "C", "C", "C", "C", "C", "C", "C", "C", "C", "Si", "Si", "Si", "Si", "Si", "Si", "Si", "Si", "Si", "C", "C", "C", "C", "C", "C", "C", "C", "C", "Si", "Si", "Si", "Si", "Si", "Si", "Si", "Si", "Si", "C", "C", "C", "C", "C", "C", "C", "C", "C", "Si", "Si", "Si", "Si", "Si", "Si", "Si", "Si", "Si", "C", "C", "C", "C", "C", "C", "C", "C", "C", "Si", "Si", "Si", "Si", "Si", "Si", "Si", "Si", "Si", "C", "C", "C", "C", "C", "C", "C", "C", "C", "Si", "Si", "Si", "Hf", "Si", "Hf", "Hf", "Hf", "Os", "Os", "Os", "Os", "Hf", "Hf", "Hf", "Hf", "Os", "Os", "Os", "Os", "Hf", "Hf", "Hf", "Hf", "Os", "Os", "Os", "Os", "Hf", "Hf", "Hf", "Hf", "Os", "Os", "Os", "Os", "Hf", "Hf", "Hf", "Hf"], "cartesian_positions_angstrom": [[5.994, 0.79, -13.199], [8.324, 4.786, -13.15], [3.68, 4.795, -13.162], [1.349, 0.795, -13.129], [8.32, 7.465, -12.176], [5.981, 3.498, -12.147], [12.913, 7.441, -12.139], [10.6, 3.445, -12.127], [8.195, 2.154, -11.386], [10.611, 6.111, -11.377], [6.114, 6.132, -11.367], [3.642, 2.108, -11.349], [6.014, 0.766, -10.482], [8.4, 4.897, -10.346], [3.595, 4.874, -10.382], [1.182, 0.811, -10.316], [4.712, 6.8, -10.068], [3.492, 0.548, -9.934], [9.275, 2.841, -9.852], [7.548, 7.14, -9.887], [10.581, 6.25, -8.778], [4.552, 6.452, -8.216], [5.918, 0.116, -8.406], [4.268, 0.99, -8.168], [9.143, 3.391, -8.026], [7.542, 6.416, -8.023], [9.119, 5.343, -7.682], [2.971, 5.442, -8.35], [6.064, 3.616, -7.946], [4.492, 2.745, -7.33], [6.021, 5.444, -7.411], [9.027, 0.055, -7.215], [7.265, 0.771, -7.37], [7.548, 2.658, -7.251], [2.983, 3.922, -7.375], [10.703, 2.801, -7.159], [7.601, 8.064, -7.17], [1.427, 1.007, -7.719], [-0.022, -0.016, -5.324], [1.489, 2.664, -5.287], [3.078, 5.201, -5.322], [3.089, 0.013, -5.331], [4.613, 2.637, -5.371], [6.119, 5.361, -5.442], [6.263, 0.061, -5.33], [7.672, 2.718, -5.34], [9.231, 5.364, -5.524], [7.753, 0.951, -4.643], [9.209, 3.616, -4.752], [10.783, 6.213, -4.842], [1.525, 0.872, -4.71], [3.068, 3.456, -4.645], [4.588, 6.191, -4.746], [4.656, 0.874, -4.742], [6.122, 3.583, -4.756], [7.693, 6.21, -4.794], [7.692, 0.888, -2.831], [9.23, 3.553, -2.831], [10.768, 6.217, -2.831], [1.538, 0.888, -2.831], [3.077, 3.553, -2.831], [4.615, 6.217, -2.831], [4.615, 0.888, -2.831], [6.153, 3.553, -2.831], [7.692, 6.217, -2.831], [6.153, 1.776, -2.204], [7.692, 4.441, -2.204], [9.23, 7.105, -2.204], [9.23, 1.776, -2.204], [10.768, 4.441, -2.204], [12.307, 7.105, -2.204], [3.077, 1.776, -2.204], [4.615, 4.441, -2.204], [6.153, 7.105, -2.204], [6.153, 1.776, -0.317], [7.692, 4.441, -0.317], [9.23, 7.105, -0.317], [9.23, 1.776, -0.317], [10.768, 4.441, -0.317], [12.307, 7.105, -0.317], [3.077, 1.776, -0.317], [4.615, 4.441, -0.317], [6.153, 7.105, -0.317], [0.0, 0.0, 0.307], [1.538, 2.664, 0.307], [3.077, 5.329, 0.307], [3.077, 0.0, 0.307], [4.615, 2.664, 0.307], [6.153, 5.329, 0.307], [6.153, 0.0, 0.307], [7.692, 2.664, 0.307], [9.23, 5.329, 0.307], [0.0, 0.0, 2.2], [1.538, 2.664, 2.2], [3.077, 5.329, 2.2], [3.077, 0.0, 2.2], [4.615, 2.664, 2.2], [6.153, 5.329, 2.2], [6.153, 0.0, 2.2], [7.692, 2.664, 2.2], [9.23, 5.329, 2.2], [6.153, 1.776, 2.831], [7.692, 4.441, 2.831], [9.23, 7.105, 2.831], [9.23, 1.776, 2.831], [10.768, 4.441, 2.831], [12.307, 7.105, 2.831], [3.077, 1.776, 2.831], [4.615, 4.441, 2.831], [6.153, 7.105, 2.831], [6.171, 1.764, 4.715], [7.709, 4.44, 4.727], [9.23, 7.1, 4.715], [9.23, 1.767, 4.775], [10.75, 4.44, 4.727], [12.295, 7.117, 4.731], [3.059, 1.764, 4.715], [4.614, 4.438, 4.703], [6.164, 7.117, 4.731], [7.686, 0.882, 5.415], [9.229, 3.552, 5.408], [10.753, 6.218, 5.362], [1.544, 0.882, 5.414], [3.062, 3.545, 5.29], [4.615, 6.227, 5.295], [4.615, 0.884, 5.293], [6.168, 3.545, 5.29], [7.707, 6.218, 5.362], [4.614, 6.257, 7.161], [6.198, 3.53, 7.155], [3.031, 3.53, 7.155], [4.614, 0.889, 7.161], [7.705, 6.249, 7.274], [10.754, 6.248, 7.273], [9.23, 3.512, 7.36], [7.667, 0.872, 7.391], [1.564, 0.872, 7.39], [4.614, 2.686, 7.672], [12.313, 5.321, 7.701], [6.146, 5.321, 7.7], [3.149, 0.006, 7.923], [6.082, 0.005, 7.924], [9.229, 5.332, 7.957], [1.57, 2.67, 7.95], [7.658, 2.67, 7.95], [4.615, 7.95, 7.953], [4.617, 2.993, 9.487], [5.851, 5.106, 9.501], [3.382, 5.108, 9.503], [9.237, 7.725, 9.73], [9.229, 5.1, 9.908], [1.923, 2.845, 10.245], [4.616, 7.462, 10.222], [7.308, 2.842, 10.248], [11.353, 5.717, 11.333], [7.107, 5.715, 11.333], [4.616, 1.736, 11.418], [9.232, 1.643, 11.588], [4.613, 4.395, 12.14], [2.37, 0.333, 12.263], [6.864, 0.335, 12.264], [9.231, 4.278, 12.406], [4.614, 6.98, 13.167], [2.325, 3.017, 13.215], [6.906, 3.017, 13.214], [9.23, 7.015, 13.227], [9.234, 1.641, 14.235], [11.543, 5.675, 14.124], [4.614, 1.705, 14.154], [6.916, 5.677, 14.122], [2.304, 0.34, 15.077], [4.616, 4.354, 15.041], [6.924, 0.342, 15.073], [9.228, 4.338, 15.11], [6.908, 3.02, 16.01], [9.224, 7.015, 16.0], [2.326, 3.019, 16.015], [4.614, 6.986, 16.009], [9.234, 1.67, 16.979], [11.54, 5.673, 16.948], [4.611, 1.687, 16.954], [6.917, 5.679, 16.947], [4.625, 4.353, 17.885], [2.302, 0.351, 17.904], [9.233, 4.339, 17.851], [6.911, 0.346, 17.859]]}, "structure_relaxed_in_r2scan": {"lattice_angstrom": [[9.23, 0.0, 0.0], [4.615, 7.993, 0.0], [-1.394, -1.792, 32.009]], "species": ["Os", "Os", "Os", "Os", "Hf", "Hf", "Hf", "Hf", "Os", "Os", "Os", "Os", "Hf", "Hf", "Hf", "Hf", "C", "C", "C", "C", "Si", "Si", "C", "Si", "Si", "Si", "C", "C", "Si", "C", "C", "C", "Si", "C", "Si", "C", "C", "Si", "Si", "Si", "Si", "Si", "Si", "Si", "Si", "Si", "Si", "C", "C", "C", "C", "C", "C", "C", "C", "C", "Si", "Si", "Si", "Si", "Si", "Si", "Si", "Si", "Si", "C", "C", "C", "C", "C", "C", "C", "C", "C", "Si", "Si", "Si", "Si", "Si", "Si", "Si", "Si", "Si", "C", "C", "C", "C", "C", "C", "C", "C", "C", "Si", "Si", "Si", "Si", "Si", "Si", "Si", "Si", "Si", "C", "C", "C", "C", "C", "C", "C", "C", "C", "Si", "Si", "Si", "Si", "Si", "Si", "Si", "Si", "Si", "C", "C", "C", "C", "C", "C", "C", "C", "C", "Si", "Si", "Si", "Si", "Si", "Si", "Si", "Si", "Si", "C", "C", "C", "C", "C", "C", "C", "C", "C", "Si", "Si", "Si", "Hf", "Si", "Hf", "Hf", "Hf", "Os", "Os", "Os", "Os", "Hf", "Hf", "Hf", "Hf", "Os", "Os", "Os", "Os", "Hf", "Hf", "Hf", "Hf", "Os", "Os", "Os", "Os", "Hf", "Hf", "Hf", "Hf", "Os", "Os", "Os", "Os", "Hf", "Hf", "Hf", "Hf"], "cartesian_positions_angstrom": [[6.036, 0.798, -13.263], [8.331, 4.774, -13.202], [3.709, 4.778, -13.199], [1.382, 0.796, -13.198], [8.327, 7.454, -12.219], [6.014, 3.497, -12.178], [12.953, 7.443, -12.196], [10.634, 3.443, -12.238], [8.23, 2.192, -11.442], [10.614, 6.101, -11.422], [6.15, 6.097, -11.407], [3.68, 2.061, -11.366], [6.077, 0.748, -10.549], [8.416, 4.888, -10.363], [3.608, 4.888, -10.417], [1.145, 0.791, -10.316], [4.733, 6.813, -10.094], [3.465, 0.534, -9.941], [9.209, 2.758, -9.832], [7.541, 7.156, -9.918], [10.596, 6.261, -8.844], [4.541, 6.476, -8.23], [5.934, 0.141, -8.49], [4.28, 0.988, -8.177], [9.153, 3.41, -8.017], [7.538, 6.418, -8.037], [9.111, 5.35, -7.787], [2.982, 5.456, -8.405], [6.041, 3.626, -7.912], [4.474, 2.748, -7.348], [6.017, 5.455, -7.435], [9.028, 0.062, -7.211], [7.26, 0.763, -7.378], [7.548, 2.667, -7.28], [2.975, 3.963, -7.359], [10.708, 2.817, -7.164], [7.603, 8.064, -7.188], [1.423, 1.023, -7.753], [-0.03, -0.014, -5.328], [1.491, 2.663, -5.293], [3.076, 5.198, -5.323], [3.084, 0.016, -5.347], [4.598, 2.63, -5.37], [6.112, 5.368, -5.442], [6.259, 0.067, -5.337], [7.668, 2.713, -5.346], [9.23, 5.366, -5.469], [7.75, 0.952, -4.638], [9.204, 3.608, -4.75], [10.782, 6.218, -4.825], [1.523, 0.872, -4.717], [3.063, 3.458, -4.641], [4.59, 6.197, -4.741], [4.644, 0.874, -4.739], [6.118, 3.582, -4.768], [7.684, 6.214, -4.792], [7.692, 0.888, -2.831], [9.23, 3.553, -2.831], [10.768, 6.217, -2.831], [1.538, 0.888, -2.831], [3.077, 3.553, -2.831], [4.615, 6.217, -2.831], [4.615, 0.888, -2.831], [6.153, 3.553, -2.831], [7.692, 6.217, -2.831], [6.153, 1.776, -2.204], [7.692, 4.441, -2.204], [9.23, 7.105, -2.204], [9.23, 1.776, -2.204], [10.768, 4.441, -2.204], [12.307, 7.105, -2.204], [3.077, 1.776, -2.204], [4.615, 4.441, -2.204], [6.153, 7.105, -2.204], [6.153, 1.776, -0.317], [7.692, 4.441, -0.317], [9.23, 7.105, -0.317], [9.23, 1.776, -0.317], [10.768, 4.441, -0.317], [12.307, 7.105, -0.317], [3.077, 1.776, -0.317], [4.615, 4.441, -0.317], [6.153, 7.105, -0.317], [0.0, 0.0, 0.307], [1.538, 2.664, 0.307], [3.077, 5.329, 0.307], [3.077, 0.0, 0.307], [4.615, 2.664, 0.307], [6.153, 5.329, 0.307], [6.153, 0.0, 0.307], [7.692, 2.664, 0.307], [9.23, 5.329, 0.307], [0.0, 0.0, 2.2], [1.538, 2.664, 2.2], [3.077, 5.329, 2.2], [3.077, 0.0, 2.2], [4.615, 2.664, 2.2], [6.153, 5.329, 2.2], [6.153, 0.0, 2.2], [7.692, 2.664, 2.2], [9.23, 5.329, 2.2], [6.153, 1.776, 2.831], [7.692, 4.441, 2.831], [9.23, 7.105, 2.831], [9.23, 1.776, 2.831], [10.768, 4.441, 2.831], [12.307, 7.105, 2.831], [3.077, 1.776, 2.831], [4.615, 4.441, 2.831], [6.153, 7.105, 2.831], [6.171, 1.77, 4.714], [7.707, 4.443, 4.729], [9.23, 7.1, 4.716], [9.229, 1.772, 4.772], [10.752, 4.443, 4.73], [12.296, 7.12, 4.733], [3.058, 1.771, 4.714], [4.614, 4.443, 4.706], [6.163, 7.12, 4.733], [7.685, 0.888, 5.406], [9.229, 3.559, 5.406], [10.754, 6.218, 5.364], [1.543, 0.888, 5.406], [3.064, 3.551, 5.292], [4.614, 6.23, 5.294], [4.614, 0.889, 5.286], [6.164, 3.55, 5.291], [7.705, 6.218, 5.363], [4.614, 6.264, 7.156], [6.194, 3.538, 7.154], [3.032, 3.538, 7.156], [4.614, 0.897, 7.143], [7.701, 6.249, 7.277], [10.756, 6.25, 7.278], [9.229, 3.514, 7.358], [7.667, 0.888, 7.376], [1.559, 0.889, 7.376], [4.613, 2.684, 7.678], [12.32, 5.329, 7.716], [6.137, 5.329, 7.715], [3.139, 0.015, 7.912], [6.086, 0.015, 7.912], [9.228, 5.332, 7.986], [1.571, 2.683, 7.955], [7.655, 2.683, 7.954], [4.613, 7.966, 7.938], [4.612, 3.001, 9.501], [5.842, 5.116, 9.523], [3.391, 5.118, 9.524], [9.227, 7.782, 9.678], [9.227, 5.149, 9.925], [1.962, 2.81, 10.234], [4.622, 7.503, 10.147], [7.27, 2.799, 10.229], [11.313, 5.664, 11.347], [7.141, 5.667, 11.353], [4.614, 1.719, 11.433], [9.234, 1.642, 11.591], [4.616, 4.382, 12.147], [2.373, 0.308, 12.226], [6.858, 0.308, 12.223], [9.228, 4.269, 12.412], [4.618, 6.978, 13.197], [2.328, 3.002, 13.242], [6.913, 2.996, 13.242], [9.234, 6.999, 13.239], [9.238, 1.628, 14.214], [11.558, 5.664, 14.122], [4.619, 1.683, 14.151], [6.908, 5.664, 14.122], [2.31, 0.325, 15.085], [4.624, 4.339, 15.044], [6.928, 0.328, 15.072], [9.234, 4.324, 15.122], [6.917, 3.006, 16.006], [9.227, 6.996, 15.978], [2.324, 2.999, 16.011], [4.628, 6.974, 16.007], [9.239, 1.656, 16.973], [11.552, 5.658, 16.936], [4.613, 1.675, 16.955], [6.926, 5.66, 16.95], [4.628, 4.324, 17.887], [2.323, 0.328, 17.903], [9.24, 4.333, 17.853], [6.91, 0.328, 17.826]]}}], "notes_on_the_results": {"notes": ["the search could add or remove atoms at the chemical potentials given, as if from a reservoir, and the interface energy includes what that gained; had the two crystals been their only source, with pure elements left over, the same cells would give 3.00 J/m², or less if those elements reacted in turn"]}, "run_times": ["structure search with the learned potential PET-MAD, 2 runs (155 to 186 atoms): 805 to 913 s each on 16 vCPUs (AMD EPYC).", "r²SCAN relaxation in our DFT code, 2 runs (155 to 186 atoms): 167 to 256 s each on 16 vCPUs (AMD EPYC).", "r²SCAN single point in our DFT code (155 atoms): 473 s on 16 vCPUs (AMD EPYC).", "r²SCAN single point in our DFT code (186 atoms): 302 s on 16 vCPUs (AMD EPYC)."]}